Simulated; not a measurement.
{"formula": "ZrNbNi2Ge4", "space_group": "P4mm", "property": "magnetic moments under pressure", "method": {"name": "r²SCAN, from cells of slightly less and more volume with the shape and atoms relaxed, at 0 K", "program": "dft", "known_error": "In our tests of r²SCAN on three strongly magnetic metals, the net moment's fall with pressure was within 12% of the measured one in two of them, but three times too small in YFe₂, and in 29 crystals whose d ln m/d ln V was 1 or more, another meta-GGA found no magnetic order in half, and typically differed by a factor of two in the rest."}, "notes": ["The remaining notes are on the crystal's structure and ground state.", "r²SCAN can give a metal moments that are too large, or that the real one lacks, and can choose the wrong order."], "caution": "The crystal's structure or ground state is in some doubt; see the notes after the results.", "values": {"log_moment_slope_with_log_volume": 0.76, "hydrostatic_bulk_modulus_GPa": 146}, "structure": {"cell": {"a": 3.708, "c": 9.011}, "sites": [["Zr", "1a", 0, 0, 0], ["Nb", "1b", 0.5, 0.5, 0.472], ["Ni", "2c", 0.5, 0, 0.7295], ["Ge", "1a", 0, 0, 0.5632], ["Ge", "1b", 0.5, 0.5, 0.8916], ["Ge", "2c", 0.5, 0, 0.2431]], "relaxed_in": "r²SCAN", "starting_structure": "a calculated one from the Open Quantum Materials Database"}, "ground_state": {"method": "r²SCAN", "program": "dft", "energy_above_hull_meV_per_atom": 39, "magnetic_order": "ferromagnetic", "kind_of_order_is_decided_in_this_method": false}, "notes_on_the_results": {"notes": ["With 2% less and more volume (steps of 0.02 in ln V), and the shape and atoms relaxed, in the same magnetic order, the pressure changes by +3.06 and −2.80 GPa, which is a bulk modulus of 146 GPa. Each 1% of volume changes a by 0.30% and c by 0.40%.", "The integral of the spin density's size, which is 0.19 μB per atom, changes by −1.56% when squeezed and by +1.48% when stretched, so d ln m/d ln V is 0.76. The net moment changes by −0.016 and +0.015 μB per formula unit.", "The remaining notes are on the crystal's structure and ground state.", "The magnetic order is undecided, since the lowest states are too close to rank with confidence."]}, "run_times": {"this_property": ["r²SCAN relaxation in a fixed cell, 5 runs (8 atoms, 726 k-points, spin-polarised): from 11 s (2 steps) to 51 s (4 steps) on 16 vCPUs, summing to 2.3 min."]}}